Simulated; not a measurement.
{"material": "ZrO2 with Y on 12.5% of the cation sites and compensating vacancies on 3.12% of the O sites, as a (111) film at 0% biaxial strain", "wanted": "its permittivity, stiffness and piezoelectric constants", "series": ["ZrO2 with 2n Y on cation sites and n anion vacancies, in a cell of 32 formula units, as a (111) film at 0% strain: the number n changes", "Fluorite oxides with 4 Y on cation sites and 2 anion vacancies, in a cell of 32 formula units, as a (111) film at 0% strain: the host changes", "ZrO2 with 4 X on cation sites and 2 anion vacancies, in a cell of 32 formula units, as a (111) film at 0% strain: the element X changes", "ZrO2 with 4 Y on cation sites and 2 anion vacancies, in a cell of 32 formula units, as a (111) film: the strain changes"], "method": "Plane-wave PAW DFT in our DFT code, at 0 K, in a neutral periodic cell of 32 formula units, Zr28Y4O62, with a smooth cutoff centred at 570 eV (510 in HSE06). Structures were searched with the learned potential PET-MAD, and relaxed on the forces of r²SCAN+rVV10. The cations are in one fixed quasi-random arrangement. Vacancies and guest anions are on the lowest sites that a search of each stress-free phase found. The search for the tetragonal phase leans against forms in which Hf and Zr lose their eighth bond, so such a form can lie lower. The film is a bulk cell with no surfaces, whose plane is held at this strain from the same composition's stress-free polar phase (positive is tensile). It can stretch and shear out of that plane. The other phases are clamped to that plane, each in the lowest of the orientations that fit it best. One that wasn't found may last in an orientation that fits less well. Values in r²SCAN, PBEsol and LDA are each relaxed again in that functional, on its own lattice. Gaps are between the last filled and the first empty level on four k-points that include Γ, after a search for lower electronic states, and HSE06's are on the r²SCAN+rVV10 structures. Optical permittivities and Born charges are by perturbation theory, on k-points that our DFT code refines. The ions' harmonic response, the stiffness and the Berry phases are by finite differences on the k-point (¼, ¼, ¼).", "definitions": "Permittivities are relative and at fixed strain, stiffnesses are at fixed field, and piezoelectric constants are the proper ones. All are those of one domain, with no part from moving walls, hopping defects or a change of phase. Axes 1, 2 and 3 are x, y and z, which lie along or near each cell's a, b and c. In the polar phase a is the long axis, and c points along the polarisation as counted from the fluorite structure. The tetragonal phase has a cell like the fluorite's, and its fourfold axis is that of its largest shift, which is usually a. d33f is along the normal of the film, with the plane across it clamped. A mean is a third of the trace. Stiffnesses are the slopes of the stress in the strained state, and C13 is that of σ3. The effective polar frequency is that at which one vibration with all the Born charges' strength would give the ions' part of the permittivity. The shifts are means along axis 3, for a field or a strain along it, and linearity is tested only there. Coordinations are Hoppe's effective ones.", "known_errors": ["Mean errors of r²SCAN+rVV10 against measurements at room temperature, with marks that were set beforehand: monoclinic and polar fluorites' static permittivity, 17% on 4 values (mark 25%); bulk yttria-stabilised zirconia's static permittivity, 21% on 4 values (mark 20%) and 44% on 1 change with doping, which misses; doped tetragonal and cubic films' static permittivity, 41% on 6 values (mark 25%), which misses; yttria-stabilised zirconia's optical permittivity, 9% on 1 value (mark 10%).", "For HfO2 and its alloys alone, the sizes were off by these amounts: static permittivity −31 to +145% (8 values).", "For ZrO2 and its alloys alone, the sizes were off by these amounts: static permittivity −11 to +27% (6 values); optical permittivity +9% (1 value).", "Laboratories differ by up to about half on these permittivities. Stiffnesses, piezoelectric constants, strained films and uncompensated vacancies weren't checked against measurements.", "Against denser k-meshes, in one or two doped cells, the semilocal permittivities, stiffnesses and e33 moved by 0.2% at most, and the shears' e by under 2%, but the one k-point splits tetragonal HfO2's two equal principal values by up to 6%.", "In 16 polar cells VASP, along our DFT code's patterns of shifts, differed on average by 2.9% in the ions' part of ε33, 3.7% in e33 and 0.6% in C33.", "In 3 doped hafnias, the standard deviation between two or three quasi-random arrangements was 0 to 2% in the monoclinic phase's mean static permittivity, 1 to 5% in the polar one's, 18 to 39% in the tetragonal one's and 7 to 43% in e33.", "In 5 doped zirconias, the standard deviation between two or three quasi-random arrangements was 0 to 1% in the monoclinic phase's mean static permittivity, 1 to 10% in the polar one's, 2 to 7% in the tetragonal one's and 3 to 32% in e33."], "doubts": ["Some of these results are doubtful; see the notes after them."], "phases": {"polar orthorhombic (Pca2₁)": {"mean_static_permittivity": {"r²SCAN+rVV10": 25.9, "r²SCAN": 26.2, "PBEsol": 26.9, "LDA": 28.4}, "static_permittivity_normal_to_the_film": {"r²SCAN+rVV10": 24.9, "r²SCAN": 25.3, "PBEsol": 26.0, "LDA": 26.9}, "static_permittivity_11_22_33": {"r²SCAN+rVV10": [20.7, 25.5, 31.6], "r²SCAN": [21.2, 26.3, 31.2], "PBEsol": [21.9, 27.2, 31.7], "LDA": [20.7, 25.9, 38.8]}, "mean_optical_permittivity": {"r²SCAN+rVV10": 4.85, "r²SCAN": 4.83, "PBEsol": 5.28, "LDA": 5.27}, "e33_C_per_m2": {"r²SCAN+rVV10": -0.92, "r²SCAN": -0.74, "PBEsol": -0.87, "LDA": -0.79}, "e31_C_per_m2": {"r²SCAN+rVV10": -0.22, "r²SCAN": -0.58, "PBEsol": -0.25, "LDA": 1.5}, "e32_C_per_m2": {"r²SCAN+rVV10": -1.2, "r²SCAN": -1.15, "PBEsol": -1.09, "LDA": -1.0}, "e15_C_per_m2": {"r²SCAN+rVV10": 0.04, "r²SCAN": -0.02, "PBEsol": 0.03, "LDA": 0.18}, "e24_C_per_m2": {"r²SCAN+rVV10": 0.8, "r²SCAN": 0.78, "PBEsol": 0.82, "LDA": 0.94}, "d33f_pm_per_V": {"r²SCAN+rVV10": -0.49, "r²SCAN": -0.57, "PBEsol": -0.42, "LDA": 0.86}, "C11_C22_C33_GPa": {"r²SCAN+rVV10": [337, 364, 376], "r²SCAN": [325, 361, 374], "PBEsol": [327, 351, 363], "LDA": [329, 376, 386]}, "C23_C13_C12_GPa": {"r²SCAN+rVV10": [132, 116, 142], "r²SCAN": [129, 108, 133], "PBEsol": [129, 115, 138], "LDA": [142, 129, 154]}, "C44_C55_C66_GPa": {"r²SCAN+rVV10": [70, 67, 99], "r²SCAN": [69, 64, 95], "PBEsol": [66, 64, 94], "LDA": [66, 66, 99]}, "gap_eV": {"r²SCAN+rVV10": 3.87, "r²SCAN": 3.93, "PBEsol": 3.46, "LDA": 3.44, "HSE06": 4.96}, "lattice_constants_A": {"r²SCAN+rVV10": [5.28, 5.106, 5.16], "r²SCAN": [5.294, 5.118, 5.173], "PBEsol": [5.265, 5.095, 5.147], "LDA": [5.217, 5.061, 5.108]}, "what_explains_them_in_r²SCAN+rVV10": {"angles_deg": [89.9, 90.0, 90.0], "volume_per_cation_site_A3": 34.78, "density_g_per_cm3": 5.822, "by_element": {"Y": {"coordination": 6.8, "bond_A": 2.298, "bader_charge_e": 2.26, "mean_born_charge_e": 3.99, "shift_against_O_pm_per_MV_per_cm": 1.47, "shift_against_O_pm_per_percent_of_strain": -1.11}, "Zr": {"coordination": 6.5, "bond_A": 2.138, "bader_charge_e": 2.68, "mean_born_charge_e": 5.29, "shift_against_O_pm_per_MV_per_cm": 1.21, "shift_against_O_pm_per_percent_of_strain": -0.76}, "O": {"coordination": 3.3, "bond_A": 2.15, "bader_charge_e": -1.36, "mean_born_charge_e": -2.65}}, "mean_stress_in_the_plane_GPa": 0.6, "anions'_mean_polar_shift_A": 0.241, "vacancies'_and_guest_anions'_sites": [{"what": "anion vacancy", "bonded_sites": ["Zr", "Zr", "Zr"], "nearest_dopant_A": 3.5, "nearest_vacancy_A": 7.0}, {"what": "anion vacancy", "bonded_sites": ["Zr", "Zr", "Zr"], "nearest_dopant_A": 4.4, "nearest_vacancy_A": 7.0}], "effective_polar_frequency_per_cm": 286, "ions'_part_of_the_permittivity_33": {"linear": 26.8, "between fields of ±1 MV/cm": 27.1}, "with_the_ions_clamped": {"e33_C_per_m2": 0.54, "C33_GPa": 412}, "ions'_part_of_e33_C_per_m2": {"linear": -1.46, "between strains of ±0.5%": -1.47}}}, "tetragonal (P4₂/nmc)": {"orientation": "It has its fourfold axis at about 55° to the film's normal.", "mean_static_permittivity": {"r²SCAN+rVV10": 32.5, "r²SCAN": 33.7, "PBEsol": 35.0, "LDA": 33.0}, "static_permittivity_normal_to_the_film": {"r²SCAN+rVV10": 29.5, "r²SCAN": 30.2, "PBEsol": 31.6, "LDA": 29.8}, "static_permittivity's_principal_values": {"r²SCAN+rVV10": [28.7, 31.4, 37.4], "r²SCAN": [29.7, 32.9, 38.3], "PBEsol": [30.8, 33.7, 40.6], "LDA": [28.6, 31.8, 38.6]}, "mean_optical_permittivity": {"r²SCAN+rVV10": 4.93, "r²SCAN": 4.9, "PBEsol": 5.37, "LDA": 5.38}, "gap_eV": {"r²SCAN+rVV10": 4.36, "r²SCAN": 4.36, "PBEsol": 3.85, "LDA": 3.88, "HSE06": 5.51}, "lattice_constants_A": {"r²SCAN+rVV10": [5.154, 5.147, 5.154], "r²SCAN": [5.165, 5.161, 5.168], "PBEsol": [5.139, 5.133, 5.138], "LDA": [5.101, 5.087, 5.092]}, "share_of_Hf_and_Zr_with_eight_bonds_of_those_that_vacancies_allow": {"r²SCAN+rVV10": 0.71, "r²SCAN": 0.57, "PBEsol": 0.76, "LDA": 0.81}, "what_explains_them_in_r²SCAN+rVV10": {"angles_deg": [89.5, 91.4, 91.0], "volume_per_cation_site_A3": 34.16, "density_g_per_cm3": 5.928, "by_element": {"Y": {"coordination": 7.8, "bond_A": 2.341, "bader_charge_e": 2.27, "mean_born_charge_e": 3.97, "shift_against_O_pm_per_MV_per_cm": 0.81}, "Zr": {"coordination": 6.7, "bond_A": 2.154, "bader_charge_e": 2.69, "mean_born_charge_e": 5.37, "shift_against_O_pm_per_MV_per_cm": 1.0}, "O": {"coordination": 3.5, "bond_A": 2.173, "bader_charge_e": -1.36, "mean_born_charge_e": -2.68}}, "mean_stress_in_the_plane_GPa": 1.8, "anions'_mean_tetragonal_shift_along_a_b_c_A": [0.09, 0.11, 0.15], "vacancies'_and_guest_anions'_sites": [{"what": "anion vacancy", "bonded_sites": ["Zr", "Zr", "Zr", "Zr"], "nearest_dopant_A": 4.2, "nearest_vacancy_A": 6.3}, {"what": "anion vacancy", "bonded_sites": ["Zr", "Zr", "Zr", "Zr"], "nearest_dopant_A": 4.2, "nearest_vacancy_A": 6.3}], "effective_polar_frequency_per_cm": 252, "ions'_part_of_the_permittivity_33": {"linear": 24.8, "between fields of ±1 MV/cm": 24.9}}}, "monoclinic (P2₁/c)": {"not_found": "It relaxed to a structure nearer to the tetragonal phase. It ended 0.20 Å rms from the pure tetragonal phase, with 0 atoms over 0.7 Å from its sites, and 11% of the way to the antipolar phase."}}, "r²SCAN+rVV10_structure_of_the_polar_phase": {"cell_A": [[10.56, 0.009, 0.014], [-0.006, 10.212, 0.014], [-0.006, 0.009, 10.32]], "fractional_positions": {"Y": "0.9906 0.9943 0.9932; 0.7624 0.4906 0.7416; 0.4940 0.4886 0.4955; 0.5121 0.2546 0.2472", "Zr": "0.9810 0.9953 0.4998; 0.9958 0.7657 0.7437; 0.0126 0.7604 0.2474; 0.9854 0.4954 0.0009; 0.9899 0.4951 0.4956; 0.0158 0.2601 0.7493; 0.0170 0.2610 0.2478; 0.7608 0.9970 0.7502; 0.7657 0.9919 0.2491; 0.7342 0.7619 0.0016; 0.7300 0.7595 0.4988; 0.7659 0.4937 0.2471; 0.7383 0.2629 0.0008; 0.7545 0.2594 0.4822; 0.4862 0.9955 0.0028; 0.4710 0.9676 0.4939; 0.5171 0.7585 0.7583; 0.5153 0.7527 0.2476; 0.4819 0.4951 0.0049; 0.5135 0.2608 0.7688; 0.2654 0.9891 0.7519; 0.2636 0.9936 0.2558; 0.2439 0.7665 0.0165; 0.2272 0.7526 0.5069; 0.2746 0.4734 0.7395; 0.2642 0.4925 0.2549; 0.2335 0.2619 0.0074; 0.2364 0.2533 0.4982", "O": "0.8581 0.8583 0.8697; 0.8741 0.8589 0.6201; 0.8625 0.8611 0.3741; 0.8819 0.8548 0.1268; 0.9461 0.5973 0.8263; 0.8253 0.5965 0.5582; 0.9340 0.5951 0.3181; 0.8206 0.5955 0.0693; 0.8743 0.3517 0.8750; 0.8956 0.3578 0.6155; 0.8749 0.3638 0.3681; 0.8850 0.3616 0.1241; 0.9303 0.0913 0.8055; 0.8088 0.0922 0.5734; 0.9255 0.1031 0.3330; 0.8182 0.1023 0.0840; 0.6131 0.8983 0.8766; 0.6213 0.9080 0.6245; 0.6090 0.8822 0.3750; 0.6340 0.8971 0.1260; 0.6725 0.6627 0.8341; 0.5802 0.6590 0.5933; 0.6803 0.6560 0.3255; 0.5677 0.6614 0.0741; 0.6090 0.3979 0.8747; 0.6310 0.3375 0.6178; 0.6353 0.3912 0.3690; 0.6368 0.3998 0.1177; 0.6806 0.1604 0.8215; 0.6723 0.1385 0.3452; 0.5716 0.1608 0.0581; 0.3645 0.8628 0.8820; 0.3741 0.8479 0.6296; 0.3601 0.8470 0.3799; 0.3860 0.8621 0.1312; 0.4032 0.6044 0.8329; 0.3157 0.5920 0.5805; 0.4299 0.5913 0.3139; 0.3185 0.5991 0.0796; 0.3693 0.3548 0.8784; 0.3829 0.3475 0.6344; 0.3594 0.3565 0.3778; 0.3776 0.3666 0.1217; 0.4304 0.0907 0.8245; 0.3350 0.0939 0.5828; 0.4221 0.0815 0.3386; 0.3232 0.0994 0.0847; 0.1248 0.8509 0.8675; 0.1272 0.8964 0.6244; 0.1101 0.8927 0.3760; 0.1408 0.8926 0.1291; 0.0731 0.6514 0.5934; 0.1764 0.6544 0.3343; 0.0744 0.6602 0.0708; 0.1249 0.4008 0.8711; 0.1388 0.3872 0.6203; 0.1167 0.3907 0.3738; 0.1334 0.4006 0.1251; 0.1760 0.1468 0.8352; 0.0722 0.1543 0.5748; 0.1779 0.1550 0.3285; 0.0749 0.1676 0.0813"}}, "notes_on_the_results": {"doubts": ["Of two searches for the stress-free polar phase, before any neutral vacancy was added, the less distorted cell was kept, which lay 15% of the way to another phase or variant. The other, at 28%, was 20 meV per formula unit lower in r²SCAN+rVV10.", "In r²SCAN+rVV10, r²SCAN and PBEsol the tetragonal cell has distorted with the cell's own period, and only 57 to 76% of the Hf and Zr that could have eight bonds keep them. That can halve its permittivity."]}, "run_times": ["one phase's search with PET-MAD, and its r²SCAN+rVV10 relaxations in our DFT code, 3 runs (94 atoms): 1,100 to 1,685 s each on 4 vCPUs (AMD EPYC).", "one phase's search with PET-MAD, and its r²SCAN+rVV10 relaxations in our DFT code, 3 runs (94 atoms): 1,841 to 2,904 s each on 8 vCPUs (AMD EPYC).", "one phase's r²SCAN+rVV10 relaxations in our DFT code as a clamped film, with starts and steps from PET-MAD, 3 runs (94 atoms): 178 to 604 s each on 8 vCPUs (AMD EPYC, Intel Xeon).", "r²SCAN+rVV10 relaxations and responses to fields and strains, for 2 phases, in our DFT code (94 atoms): 1,701 s on 16 vCPUs (AMD EPYC).", "the phases relaxed again in r²SCAN, in our DFT code, with steps from PET-MAD (94 atoms): 291 s on 8 vCPUs (Intel Xeon).", "r²SCAN relaxations and responses to fields and strains, for 2 phases, in our DFT code (94 atoms): 1,181 s on 16 vCPUs (Intel Xeon).", "the phases relaxed again in PBEsol, in our DFT code, with steps from PET-MAD (94 atoms): 107 s on 8 vCPUs (Intel Xeon).", "PBEsol relaxations and responses to fields and strains, for 2 phases, in our DFT code (94 atoms): 1,141 s on 16 vCPUs (AMD EPYC).", "the phases relaxed again in LDA, in our DFT code, with steps from PET-MAD (94 atoms): 139 s on 8 vCPUs (AMD EPYC).", "LDA relaxations and responses to fields and strains, for 2 phases, in our DFT code (94 atoms): 1,616 s on 16 vCPUs (Intel Xeon).", "HSE06 single points in our DFT code, with a search for lower electronic states (94 atoms): 18 s on one H100."]}